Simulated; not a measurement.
{"material": "amorphous SiO₂/largely crystalline HfO₂ with an oxide layer of 75% Pr and 25% Zr", "family": "dipole layers between amorphous silica and largely crystalline hafnia", "design": {"dopant": "Zr", "codopant": "Pr", "share": 75}, "added_cations_1e14_per_cm2": {"Pr": 5.44, "Zr": 1.81}, "method": "Learned potentials made this structure. NEP89 quenched the two films, and PET-MAD relaxed them, and then, with every mass set to 25 u, melted the middle of the stack at 5000 K, held it at 3200 K for 4.5 ps, cooled it to 1400 K in 9 ps and then to 100 K, and relaxed it. r²SCAN in our DFT code at 500 eV (PAW, Γ point, dipole correction) then relaxed it for up to 12 steps, towards 0.12 eV/Å. Atoms tagged 0 stayed where the potentials put them, and those tagged 2 moved as one body. The undoped stacks' and crystalline oxides' values were calculated beforehand in our DFT code, with the same PAW files. A threshold shift is the vacuum step of a blank, which is the same stack with a layer of HfO₂, less this stack's. The learned potential is poor for open 4f shells, so it melted La in place of Pr, and only the DFT relaxation tells the two apart. There Pr is trivalent, with its 4f electrons held in the core, so their levels are left out of the gap.", "check_against_measurements": "This method missed its check: for six elements, differences between mean shifts were 0.32 V off, where 0.25 was allowed and predicting no change gives 0.44. That supports a large change's direction, and not its size. The other quantities are unchecked. No measured shift was compared for Pr. No measured shift was compared for Zr.", "limits": "There is no silicon channel, gate metal or fixed charge, and the layer was put at the interface by hand. The potentials have no explicit long-range electrostatics. PET-MAD's energies favour large dipoles more than r²SCAN's do, so it probably exaggerates differences between layers. The slab's free faces can set its gap. The melt's height is fixed by an assumed volume for each oxide, which the added thickness mostly repeats.", "note": "This is one small glass. Its step scatters from glass to glass by 0.6 to 1.2 V, depending on the layer, so only the mean of many is a prediction. A state's shares are as our DFT code divides it among the atoms, and another division would give other shares.", "caution": "Some of these results are doubtful; see the notes after them.", "zero_of_the_shifts": "The blank only adds HfO₂ to HfO₂, which should shift nothing, yet its vacuum step lies 0.26 ± 0.05 V from that of the stack with no layer, for an unknown cause. So the zero of these shifts is unsure by about that much, and those from the blank were mostly more negative than the measured ones.", "threshold_shift_of_all_cells_V": {"mean": -0.411, "standard_error": 0.062, "cells": 128, "mean_from_the_stack_with_no_layer": -0.146}, "r2SCAN": {"vacuum_step_hafnia_less_silica_eV": -0.987, "slab_gap_eV": 3.988, "highest_filled_state_shares": {"O": 0.95, "Si": 0.0, "Hf": 0.02, "Pr": 0.03, "Zr": 0.0}, "lowest_empty_state_shares": {"O": 0.39, "Si": 0.0, "Hf": 0.58, "Pr": 0.01, "Zr": 0.01}, "threshold_shift_V": -0.94, "largest_force_left_eV_per_angstrom": 0.115, "dopants": {"Pr": {"effective_coordination_number": 5.25, "oxygen_bond_angstrom": 2.391, "share_of_its_oxygens_on_Si": 0.36, "share_of_its_oxygens_on_Hf": 0.71}, "Zr": {"effective_coordination_number": 4.89, "oxygen_bond_angstrom": 2.032, "share_of_its_oxygens_on_Si": 0.44, "share_of_its_oxygens_on_Hf": 0.44}}, "Si_O_Si_bridges": 41, "oxygens_on_one_Si": 14, "O_O_bonds": 0}, "structure_from_the_learned_potentials": {"cell_angstrom": [10.5, 10.5, 29.0], "elements": "O O O O Si O O Si Si Si O O Si O O O O Si Si O O O O O Si Si O Si O O O O O Si Si Si O Si Si Si Si O O O O O O Si O O O O O O O O O O Si Si Si O O Si O O Si O O O Si O O O O O Hf O O Hf O O O O Hf O O O O O O O Hf O Hf O Hf O O Hf O O Hf Hf Hf Hf O Hf Hf O O Hf O O Hf O O O O O O Hf Hf O Hf O O O O O Hf Hf Hf O O Hf O Hf O O Hf O O O Pr O Pr Pr O O Pr O O Pr Pr O Zr O O O O O O O Zr", "tags": "101101000001100010010001011001010111111110001101100101011110111010010001211112222122122111112211122211121112211212122121211121121212222212211222111111111111111111111", "positions_angstrom": [[2.187, 6.399, 10.201], [8.428, 9.501, 7.162], [1.3, 2.468, 9.313], [5.239, 9.606, 16.362], [6.46, 1.243, 5.686], [9.472, 7.981, 17.644], [7.334, 5.438, 5.403], [0.918, 10.482, 6.2], [5.293, 10.36, 7.931], [8.407, 6.592, 5.861], [3.147, 2.494, 5.769], [8.64, 9.876, 11.804], [7.74, 8.741, 11.097], [2.041, 4.934, 5.739], [6.105, 4.55, 7.653], [6.341, 0.931, 7.278], [5.067, 10.19, 9.518], [0.314, 2.493, 8.013], [7.405, 8.448, 7.858], [1.892, 9.767, 9.873], [0.814, 1.424, 6.923], [8.409, 8.034, 5.031], [5.873, 8.886, 7.469], [4.695, 5.421, 9.627], [0.693, 5.272, 6.607], [4.85, 9.28, 10.846], [6.052, 2.434, 12.104], [3.574, 0.929, 5.814], [9.287, 2.164, 8.406], [5.323, 2.838, 9.54], [3.861, 0.274, 7.29], [3.717, 10.002, 11.738], [2.281, 0.068, 5.302], [0.568, 9.431, 8.998], [3.541, 9.753, 16.462], [2.793, 4.321, 12.736], [2.792, 8.364, 16.068], [0.795, 6.48, 9.374], [9.119, 1.366, 9.808], [5.934, 9.434, 14.762], [2.12, 10.1, 11.454], [7.872, 6.982, 7.354], [10.147, 10.115, 5.252], [5.003, 0.852, 5.016], [6.245, 9.15, 11.619], [0.112, 7.95, 9.448], [0.218, 3.897, 7.272], [6.539, 2.746, 10.638], [1.686, 1.13, 11.685], [9.927, 5.966, 5.836], [1.153, 6.205, 7.835], [8.226, 7.277, 11.672], [7.592, 0.254, 5.026], [1.398, 9.082, 12.477], [3.555, 4.084, 7.78], [7.565, 1.473, 10.229], [4.796, 8.635, 14.003], [7.447, 4.11, 10.638], [1.075, 2.402, 10.928], [6.264, 4.364, 6.021], [3.741, 6.247, 10.589], [9.912, 10.48, 9.475], [10.239, 5.455, 10.018], [4.898, 4.13, 8.693], [9.924, 2.201, 11.024], [6.743, 2.852, 5.571], [3.355, 4.049, 6.154], [1.797, 3.675, 11.605], [0.94, 9.397, 7.404], [4.732, 4.597, 5.466], [8.635, 9.6, 5.553], [7.603, 8.578, 9.467], [4.369, 9.487, 22.168], [8.84, 5.494, 15.509], [9.577, 4.67, 12.979], [2.826, 4.278, 19.202], [9.213, 5.847, 19.761], [7.138, 0.741, 23.928], [1.84, 9.486, 21.962], [0.598, 2.488, 23.551], [7.138, 7.743, 23.94], [0.312, 9.531, 15.862], [7.138, 4.236, 23.934], [4.695, 4.242, 23.977], [6.657, 1.178, 16.683], [4.694, 7.736, 23.979], [4.373, 2.49, 22.163], [8.91, 7.764, 20.339], [8.195, 0.688, 20.228], [9.931, 3.42, 17.491], [0.579, 5.43, 19.258], [5.199, 3.325, 19.402], [5.843, 2.488, 23.557], [9.616, 9.487, 22.171], [3.88, 1.827, 18.776], [9.714, 0.793, 14.202], [7.077, 2.37, 19.872], [4.696, 0.74, 23.979], [7.089, 5.996, 21.979], [5.842, 9.487, 23.56], [1.134, 3.262, 15.443], [3.254, 8.003, 20.426], [8.134, 4.105, 16.763], [0.593, 5.988, 23.553], [1.319, 4.061, 17.666], [1.944, 9.588, 19.694], [0.239, 10.226, 19.06], [3.255, 7.738, 22.448], [5.837, 5.989, 23.56], [1.004, 5.746, 16.613], [8.361, 4.088, 20.368], [8.502, 7.74, 22.462], [5.727, 0.847, 18.989], [7.088, 9.489, 21.975], [2.465, 6.287, 19.609], [4.372, 5.99, 22.16], [9.95, 4.242, 23.982], [3.283, 4.32, 16.58], [1.891, 7.741, 23.926], [4.761, 2.14, 16.868], [9.618, 5.991, 22.167], [0.748, 7.81, 16.703], [8.821, 9.472, 18.996], [3.209, 0.63, 20.31], [3.258, 4.239, 22.445], [3.329, 10.072, 18.084], [6.224, 5.041, 16.644], [1.845, 2.49, 21.962], [4.236, 6.438, 18.583], [1.891, 4.235, 23.919], [4.729, 4.692, 17.874], [3.26, 0.738, 22.446], [8.506, 4.24, 22.46], [9.951, 0.739, 23.98], [9.62, 2.492, 22.168], [0.596, 9.486, 23.552], [1.612, 7.84, 18.609], [8.508, 0.739, 22.457], [1.891, 0.736, 23.916], [1.937, 5.37, 13.619], [3.094, 2.546, 15.543], [1.842, 5.994, 21.966], [9.949, 7.736, 23.984], [7.093, 2.494, 21.973], [5.383, 9.207, 19.857], [3.024, 0.486, 15.536], [10.329, 1.159, 16.365], [9.71, 9.065, 13.763], [8.143, 5.608, 18.204], [3.796, 5.456, 12.027], [2.801, 7.648, 13.733], [3.473, 3.228, 13.695], [7.807, 2.46, 15.534], [7.346, 7.272, 16.728], [7.91, 1.668, 13.205], [7.345, 8.637, 14.819], [8.796, 5.369, 11.353], [7.36, 2.646, 17.968], [4.314, 7.745, 10.689], [7.004, 8.553, 18.637], [0.475, 7.207, 14.643], [8.241, 0.101, 17.319], [6.329, 0.514, 14.646], [2.151, 2.122, 17.649], [0.185, 5.139, 14.714]]}, "structure_after_r2SCAN": {"cell_angstrom": [10.5, 10.5, 29.0], "elements": "O O O O Si O O Si Si Si O O Si O O O O Si Si O O O O O Si Si O Si O O O O O Si Si Si O Si Si Si Si O O O O O O Si O O O O O O O O O O Si Si Si O O Si O O Si O O O Si O O O O O Hf O O Hf O O O O Hf O O O O O O O Hf O Hf O Hf O O Hf O O Hf Hf Hf Hf O Hf Hf O O Hf O O Hf O O O O O O Hf Hf O Hf O O O O O Hf Hf Hf O O Hf O Hf O O Hf O O O Pr O Pr Pr O O Pr O O Pr Pr O Zr O O O O O O O Zr", "tags": "101101000001100010010001011001010111111110001101100101011110111010010001211112222122122111112211122211121112211212122121211121121212222212211222111111111111111111111", "positions_angstrom": [[2.187, 6.474, 10.21], [8.428, 9.501, 7.162], [1.309, 2.444, 9.3], [4.95, 9.304, 16.333], [6.46, 1.243, 5.686], [9.115, 7.812, 17.469], [7.334, 5.438, 5.403], [0.918, 10.482, 6.2], [5.293, 10.36, 7.931], [8.407, 6.592, 5.861], [3.147, 2.494, 5.769], [8.604, 9.849, 11.744], [7.676, 8.721, 11.083], [2.041, 4.934, 5.739], [6.105, 4.55, 7.653], [6.341, 0.931, 7.278], [5.035, 10.173, 9.517], [0.314, 2.493, 8.013], [7.405, 8.448, 7.858], [1.863, 9.752, 9.883], [0.814, 1.424, 6.923], [8.409, 8.034, 5.031], [5.873, 8.886, 7.469], [4.658, 5.374, 9.679], [0.693, 5.272, 6.607], [4.803, 9.268, 10.849], [6.218, 2.753, 12.079], [3.574, 0.929, 5.814], [9.287, 2.164, 8.406], [5.332, 2.83, 9.531], [3.861, 0.274, 7.29], [3.658, 9.957, 11.747], [2.281, 0.068, 5.302], [0.545, 9.433, 8.994], [3.25, 9.496, 16.411], [2.721, 4.251, 12.76], [2.524, 8.103, 15.992], [0.798, 6.497, 9.37], [9.114, 1.369, 9.81], [5.657, 9.182, 14.746], [2.058, 10.075, 11.47], [7.872, 6.982, 7.354], [10.147, 10.115, 5.252], [5.003, 0.852, 5.016], [6.212, 9.258, 11.644], [0.076, 7.95, 9.429], [0.218, 3.897, 7.272], [6.62, 2.847, 10.559], [1.657, 1.114, 11.696], [9.927, 5.966, 5.836], [1.153, 6.205, 7.835], [8.141, 7.275, 11.688], [7.592, 0.254, 5.026], [1.293, 9.05, 12.462], [3.555, 4.084, 7.78], [7.552, 1.474, 10.243], [4.637, 8.29, 13.937], [7.499, 4.18, 10.29], [1.055, 2.383, 10.913], [6.264, 4.364, 6.021], [3.724, 6.234, 10.631], [9.882, 10.47, 9.461], [10.262, 5.463, 10.014], [4.898, 4.13, 8.693], [9.919, 2.201, 10.997], [6.743, 2.852, 5.571], [3.355, 4.049, 6.154], [1.782, 3.666, 11.559], [0.94, 9.397, 7.404], [4.732, 4.597, 5.466], [8.635, 9.6, 5.553], [7.555, 8.562, 9.467], [3.944, 9.166, 22.071], [8.571, 5.243, 15.371], [9.527, 4.641, 12.823], [2.475, 3.822, 19.13], [8.884, 5.524, 19.673], [6.713, 0.42, 23.831], [1.415, 9.164, 21.865], [0.173, 2.166, 23.453], [6.712, 7.422, 23.842], [0.12, 9.359, 15.81], [6.712, 3.915, 23.837], [4.269, 3.92, 23.879], [6.279, 0.975, 16.661], [4.269, 7.414, 23.882], [3.948, 2.168, 22.066], [8.547, 7.436, 20.227], [7.77, 0.374, 20.146], [9.57, 3.154, 17.386], [0.267, 5.103, 19.188], [4.859, 3.095, 19.403], [5.418, 2.167, 23.46], [9.191, 9.166, 22.074], [3.42, 1.681, 18.774], [9.418, 0.651, 14.121], [6.693, 2.119, 19.78], [4.271, 0.419, 23.882], [6.664, 5.675, 21.882], [5.416, 9.166, 23.463], [0.812, 3.031, 15.324], [2.917, 7.681, 20.319], [7.814, 3.868, 16.597], [0.168, 5.667, 23.456], [0.958, 3.788, 17.576], [1.583, 9.274, 19.598], [-0.125, 9.908, 19.012], [2.83, 7.416, 22.351], [5.412, 5.667, 23.463], [0.661, 5.511, 16.568], [7.975, 3.79, 20.269], [8.077, 7.418, 22.364], [5.313, 0.646, 18.891], [6.662, 9.168, 21.878], [2.168, 5.962, 19.484], [3.947, 5.668, 22.063], [9.525, 3.92, 23.884], [2.914, 4.076, 16.511], [1.466, 7.42, 23.829], [4.391, 2.036, 16.876], [9.193, 5.67, 22.07], [0.44, 7.592, 16.616], [8.441, 9.195, 18.918], [2.826, 0.344, 20.223], [2.833, 3.918, 22.348], [2.988, 9.77, 18.021], [5.921, 4.859, 16.508], [1.419, 2.169, 21.865], [3.861, 6.037, 18.453], [1.466, 3.913, 23.822], [4.47, 4.324, 17.716], [2.835, 0.417, 22.348], [8.081, 3.919, 22.362], [9.526, 0.418, 23.882], [9.195, 2.17, 22.07], [0.171, 9.164, 23.455], [1.252, 7.527, 18.533], [8.083, 0.418, 22.36], [1.466, 0.414, 23.819], [1.822, 5.219, 13.683], [2.765, 2.316, 15.463], [1.417, 5.673, 21.869], [9.524, 7.415, 23.886], [6.668, 2.172, 21.876], [4.993, 9.039, 19.775], [2.836, 0.248, 15.469], [9.914, 0.968, 16.286], [9.609, 8.937, 13.697], [7.895, 5.36, 18.064], [3.686, 5.465, 12.089], [2.555, 7.474, 13.697], [3.35, 3.095, 13.682], [7.464, 2.164, 15.464], [7.035, 7.035, 16.637], [7.443, 1.146, 13.121], [7.158, 8.556, 14.792], [8.74, 5.371, 11.25], [6.916, 2.518, 17.875], [4.38, 7.706, 10.691], [6.632, 8.283, 18.553], [0.227, 7.026, 14.564], [7.871, -0.062, 17.301], [5.845, 0.294, 14.603], [1.759, 1.83, 17.511], [-0.046, 4.946, 14.627]]}, "notes_on_the_results": {"known_limit": "Where our DFT code holds a lanthanide's 4f shell in the core, it uses pslibrary's PAW files with an added f projector. That projector was set by agreement with VASP, so a repeat in VASP isn't wholly independent. "}, "run_times": ["melt and quench of 2 cells with the learned potential PET-MAD, 64 runs (165 atoms): 2,134 to 5,197 s each on 4 vCPUs (AMD EPYC, Intel Xeon).", "r²SCAN relaxation in our DFT code, 128 runs (165 atoms): 143 to 984 s each on 16 vCPUs (AMD EPYC, Intel Xeon).", "HSE06 single point in our DFT code, 4 runs (165 atoms): 661 to 1,002 s each on 16 vCPUs (AMD EPYC, Intel Xeon)."]}